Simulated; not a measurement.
{"formula": "WAl5", "space_group": "P6_322", "property": "phonon-limited electrical resistivity", "method": {"name": "Harmonic phonons and their coupling to the electrons by linear response in PBEsol, with spin–orbit coupling, and then the Boltzmann equation, whose result our own script scales to the converged plasma energy", "program": "dft", "known_error": "In our tests on 16 heavy metals it gave 0.6 to 1.3 times the measured resistivities, and typically 0.85 times."}, "notes": ["The mesh of phonons stands for a supercell 15 Å wide. The electrons' smearing of 0.4 eV, with which the phonons were calculated, can hide a weak charge-density wave. For the sums over the Fermi surface, the phonons and their coupling were interpolated onto a much denser mesh.", "The resistivity that is given without an axis is the inverse of the conductivity's mean over directions, the mean free path is a mean too, and the plasma energy a root mean square.", "In our tests on 19 superconductors, which were without spin–orbit coupling, λ in PBEsol missed the value inferred from experiment by a factor of 1.4 on average.", "It's in PBEsol since we don't run r²SCAN's linear response with spin–orbit coupling."], "caution": "Some of these results are doubtful; see the notes after them.", "values": {"resistivity_300K_microohm_cm": 11, "resistivity_by_axis_300K_microohm_cm": {"a": 10, "c": 16}, "resistivity_rise_300K_percent_per_K": 0.4, "resistivity_77K_microohm_cm": 1.2, "resistivity_of_8nm_wire_along_best_of_three_axes_300K_microohm_cm": 35, "current_weighted_mean_free_path_300K_nm": 23, "drude_lifetime_300K_fs": 28, "electronic_thermal_conductivity_by_wiedemann_franz_300K_W_per_m_K": 64, "plasma_energy_eV": 3.9, "plasma_energy_by_axis_eV": {"a": 4.1, "c": 3.4}, "root_mean_square_fermi_speed_1e6_m_per_s": 0.73, "states_of_both_spins_at_fermi_level_per_eV_per_atom": 0.16, "electron_phonon_coupling_lambda": 0.16, "transport_electron_phonon_coupling": 0.16, "phonon_energy_below_which_half_of_the_transport_coupling_lies_meV": 26, "phonon_energy_below_which_half_of_the_resistivity_at_77K_lies_meV": 16}, "structure": {"cell": {"a": 4.867, "c": 8.837}, "sites": [["W", "2c", "1/3", "2/3", 0.25], ["Al", "2b", 0, 0, 0.25], ["Al", "2d", "1/3", "2/3", 0.75], ["Al", "6g", 0.6625, 0, 0]], "relaxed_in": "r²SCAN", "starting_structure": "a calculated one from the Materials Project"}, "ground_state": {"method": "r²SCAN", "program": "dft", "energy_above_hull_meV_per_atom": 0, "magnetic_order": "none"}, "notes_on_the_results": {"notes": ["In μΩ cm, the resistivity is 1207 times the transport coupling, λ_tr, over the square of the plasma energy in eV, times 0.90 for how fully 300 K excites the phonons, and times 0.98 for the rest: the current favours the states that scatter least, and the bands change within kT of the Fermi level. The rise with temperature and the value at 77 K are by Ziman's formula, which at 77 K lay 10 to 80% above the full Boltzmann equation in our tests.", "The wire is a square one along a, the best of three directions at right angles, whose walls scatter every electron diffusely. Wires in other directions may differ: in our two tests on cubic metals, they gave up to 7% more in NiAl, and about twice as much in ReO₃.", "The mean free path isn't scaled to the converged plasma energy, and its convergence with the mesh for the Fermi surface wasn't checked. With an eighth of the points on the mesh for the Fermi surface, the resistivity comes out within 1%, and the wire's differs by under 1%. The full mesh's density of states is within 3% of the converged one. The phonons' own mesh wasn't refined. At q = (0.5, 0, 0) and q = (0.5, 0, 0.5) in the reciprocal axes of the cell that is given, where a distortion would double the primitive cell, the phonons are merely interpolated, so an instability there could be missed."]}, "run_times": {"this_property": ["PBEsol single point, 2 runs (12 atoms): 5 s (75 k-points) and 11 s (600 k-points) on 4 vCPUs (AMD EPYC).", "PBEsol relaxation (12 atoms, 320 k-points, 4 steps): 11 s on 4 vCPUs (AMD EPYC).", "PBEsol+SOC DFPT electron–phonon coupling with its ground state, Boltzmann resistivity and Eliashberg equations (12 atoms, 144 k-points, 18-point q-mesh, 3,888-point fine k- and q-mesh): 11 min on 60 vCPUs (AMD EPYC).", "Together these used 11 vCPU-hours."]}}